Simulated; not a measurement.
{"formula": "C8H6BrN3O", "space_group": "P-1", "property": "orbital make-up of the electronic states", "method": {"name": "r²SCAN+rVV10, with Löwdin's projections of the states", "program": "our DFT code", "known_error": "In our tests on 61 crystals, our DFT code and VASP agreed within 0.05 eV on a centre and 1 point on a share nine times in ten, but another choice of orbitals often changes a share by 10 to 60% of itself, and typically moves a centre by 0.1 eV, or by 0.3 for an early metal's d and 0.7 for a metal's p."}, "notes": ["Our DFT code projects the states on free atoms' orbitals, made orthogonal by Löwdin's method, and our own script averages over energy, so counts and shares are approximate.", "A shell's centre is the mean energy of the middle 80% of its filled states, over all its element's atoms, and its marks are the means around their 10% and 90% points. Its count includes its share of the bonds, so a formally empty shell has one too.", "What a shell has below the lowest energy that is counted, as in the 2s bands of N, O and F, is left out, so its count can be short.", "Energies are from the valence-band top, and states are counted down to −12 eV. A shell may have gaps between its marks, so its centre is a mean and needn't be a level. Weight in a distant band can pull a mark far out, and the centre too.", "The shares of the highest filled and the lowest empty state are means over any states that are degenerate with them. Those within 0.3 eV can differ, since a flatter band nearby can outweigh that state.", "The rest of the states lies in shells that aren't named, such as most elements' outer s, or in no orbital, as between the atoms.", "These states are calculated without spin–orbit coupling, which would split Br 4p.", "The remaining notes are on the crystal's structure and ground state.", "In a crystal of molecules, the gap in r²SCAN+rVV10 was typically 35 to 45% narrower than by G₀W₀ in our tests."], "values": {"filled_shells": {"C 2p": {"electrons_per_atom": 2.7, "centre_eV": -4.82, "lower_mark_eV": -9.3, "upper_mark_eV": -0.8}, "H 1s": {"electrons_per_atom": 0.7, "centre_eV": -5.48, "lower_mark_eV": -9.1, "upper_mark_eV": -2.8}, "O 2p": {"electrons_per_atom": 4.6, "centre_eV": -3.24, "lower_mark_eV": -6.8, "upper_mark_eV": -0.3}, "N 2p": {"electrons_per_atom": 3.0, "centre_eV": -4.7, "lower_mark_eV": -7.8, "upper_mark_eV": -0.4}, "Br 4p": {"electrons_per_atom": 5.0, "centre_eV": -2.09, "lower_mark_eV": -5.3, "upper_mark_eV": -0.5}}, "shares_within_0.3_eV_of_the_valence_band_top_percent": {"N 2p": 35, "C 2p": 30, "O 2p": 21, "Br 4p": 10, "H 1s": 2, "the rest": 2}, "shares_within_0.3_eV_of_the_conduction_band_bottom_percent": {"C 2p": 72, "O 2p": 18, "H 1s": 3, "Br 4p": 2, "N 2p": 1, "the rest": 4}, "shares_of_the_highest_filled_state_percent": {"N 2p": 49, "C 2p": 25, "O 2p": 14, "Br 4p": 7, "H 1s": 2, "the rest": 2}, "shares_of_the_lowest_empty_state_percent": {"C 2p": 71, "O 2p": 18, "H 1s": 4, "Br 4p": 2, "N 2p": 1, "the rest": 4}}, "structure": {"cell": {"a": 9.044, "b": 10.44, "c": 10.116, "alpha": 92.92, "beta": 107.93, "gamma": 111.14}, "sites": [["C", "2i", 0.0187, 0.4267, 0.2852], ["C", "2i", 0.0202, 0.3133, 0.962], ["C", "2i", 0.0234, 0.9153, 0.146], ["C", "2i", 0.0636, 0.657, 0.3905], ["C", "2i", 0.0882, 0.82, 0.1132], ["C", "2i", 0.1144, 0.8979, 0.512], ["C", "2i", 0.127, 0.561, 0.3565], ["C", "2i", 0.1114, 0.3842, 0.6461], ["C", "2i", 0.1338, 0.0593, 0.2231], ["C", "2i", 0.1523, 0.1252, 0.8971], ["C", "2i", 0.1546, 0.61, 0.752], ["C", "2i", 0.1852, 0.8007, 0.462], ["C", "2i", 0.1935, 0.3503, 1.0042], ["C", "2i", 0.222, 0.5181, 0.7182], ["C", "2i", 0.2617, 0.2576, 0.9722], ["C", "2i", 0.324, 0.1055, 0.2639], ["H", "2i", 0.0063, 0.898, 0.4262], ["H", "2i", 0.0312, 0.6137, 0.0128], ["H", "2i", 0.0674, 0.3515, 0.2603], ["H", "2i", 0.0669, 0.8589, 0.596], ["H", "2i", 0.1649, 0.3135, 0.619], ["H", "2i", 0.2233, 0.8472, 0.1466], ["H", "2i", 0.201, 0.0496, 0.8722], ["H", "2i", 0.2626, 0.5931, 0.386], ["H", "2i", 0.3562, 0.0822, 0.1728], ["H", "2i", 0.3573, 0.5504, 0.7457], ["H", "2i", 0.3679, 0.0468, 0.3432], ["H", "2i", 0.3975, 0.2887, 0.0068], ["O", "2i", 0.0751, 0.1394, 0.2557], ["O", "2i", 0.3358, 0.8413, 0.4811], ["N", "2i", 0.2348, 0.0433, 0.5569], ["N", "2i", 0.3618, 0.0733, 0.6617], ["N", "2i", 0.4047, 0.3013, 0.4244], ["N", "2i", 0.4143, 0.2555, 0.315], ["N", "2i", 0.4106, 0.3591, 0.5253], ["N", "2i", 0.4825, 0.12, 0.7577], ["Br", "2i", 0.3048, 0.7934, 0.8525], ["Br", "2i", 0.3414, 0.5311, 0.1086]], "relaxed_in": "r²SCAN+rVV10", "starting_structure": "a measured one from the Crystallography Open Database"}, "ground_state": {"method": "r²SCAN+rVV10", "program": "our DFT code", "energy_above_hull_meV_per_atom": 409, "magnetic_order": "none"}, "notes_on_the_results": {"notes": ["The remaining notes are on the crystal's structure and ground state.", "Its volume ends 9% smaller and its cell's c ends 6% shorter than in the measured structure from which it began. The calculation leaves out thermal and zero-point expansion."]}, "run_times": {"this_property": ["Our DFT code, r²SCAN+rVV10 single point with density of states (76 atoms, 36 k-points, 252-point k-mesh for the density of states): 6.8 min on 16 vCPUs (Intel Xeon)."]}}